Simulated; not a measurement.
{"formula": "CaGa4", "space_group": "C2/m", "property": "dilute substitutional solute", "of": {"solute": "Ge"}, "method": {"name": "r²SCAN supercell, relaxed in a fixed cell and corrected for its strain", "program": "dft", "known_error": "In pure non-magnetic metals, plain r²SCAN missed 22 measured heats of solution by 0.13 eV on average and up to 0.5, 32 changes of volume by 0.6 Å³ and up to 3.8, with transition metals' the worst, and 18 bindings with a vacancy by 0.07 eV and up to 0.2, and all three heats at saturation were 0.3 to 0.7 eV too high; no compound was checked."}, "notes": ["One atom of Ge took the place of one of Ga or Ca in a supercell of 60 atoms that repeats every 10.7 Å, and the atoms were relaxed in the fixed cell. Each of three unlike sites was calculated.", "An element's sites are numbered in the order in which the structure lists them."], "caution": "Some of these results are doubtful; see the notes after them.", "values": {"replaces": "Ga", "site": ["Ga", "4i", 0.4049, 0, 0.7689], "heat_of_solution_from_its_element_eV": 0.34, "chemical_potential_of_the_replaced_atom_for_that_heat_from_its_element_eV": -0.17, "heat_of_solution_at_saturation_eV": 0.48, "change_of_volume_Å3_per_solute_atom": 3.0}, "structure": {"cell": {"a": 6.146, "b": 6.092, "c": 6.07, "beta": 119.13}, "sites": [["Ca", "2a", 0, 0, 0], ["Ga", "4h", 0, 0.2313, 0.5], ["Ga", "4i", 0.4049, 0, 0.7689]], "relaxed_in": "r²SCAN", "starting_structure": "a calculated one from the Materials Project"}, "ground_state": {"method": "r²SCAN", "program": "dft", "energy_above_hull_meV_per_atom": 0, "magnetic_order": "none"}, "notes_on_the_results": {"notes": ["Its heat of solution on Ga2 is 0.34 eV, counted from Ge (space group Fd-3m). That is for the growth of the host that favours the solute most, with a chemical potential, counted from the element at 0 K, of −0.17 eV for Ga, in equilibrium with solid Ca₃Ga₈ from the Materials Project. The heat would be 0.39 eV on Ga1 and 1.19 eV on Ca, in the growth that favours each. So those differences needn't be site preferences. The Ge prefers the site of Ga2 to that of Ca by 1.53 eV where the host is grown poorest in Ga, and the site of Ga2 to that of Ca by 0.68 eV where it is poorest in Ca. At saturation the heat on Ga2 is 0.48 eV, with chemical potentials, counted from the elements at 0 K, of −0.08 eV for Ge and −0.11 eV for Ga, in equilibrium with solid CaGa₂Ge₃ (structure by analogy) and solid CaGaGe from the Materials Project. That heat depends on how stable solid CaGa₂Ge₃ really is, for which only a predicted structure was used. The higher the heat at saturation, the less dissolves.", "With the Ge on Ga2, relaxing moves the nearest atoms: 5 Ga by 0.03 Å outwards. The Ge stays on the site, and as nearest neighbours has 5 Ga at 2.48 to 2.65 Å. By the cell's stress and the host's bulk modulus, each atom of Ge would swell the crystal by 3.0 Å³, or 15% of a mean atom's volume. This state has no moments, and no run started with one on the solute.", "On Ga1 the Ge would change the volume by +3.1 Å³, and has 7 Ga at 2.61 to 3.12 Å. On Ca it would change the volume by +3.3 Å³, ends 0.98 Å off the site, and has 6 Ga at 2.73 to 3.08 Å.", "No site between the atoms was calculated. Each cell was relaxed again after the Ge had been pushed 0.3 Å off its place, so that no symmetry could hold it. That lowered the cell's energy by 0.36 eV for the lone Ge on Ca, and the results above are for that form. A lower form may still have been missed. Zero-point motion and the entropy of vibrations are left out."]}, "run_times": {"this_property": ["Choice of a supercell: 3 s on 16 vCPUs (AMD EPYC).", "r²SCAN single point, 7 runs: from 9 s (5 atoms, 1,536 k-points) to 5.1 min (60 atoms, 128 k-points) on 16 vCPUs (AMD EPYC), summing to 15 min.", "r²SCAN relaxation in a fixed cell, 10 runs (60 atoms, 16 k-points): from 25 s (4 steps) to 90 s (7 steps) on 16 vCPUs (AMD EPYC), summing to 8.9 min.", "Together these used 6.3 vCPU-hours.", "Its runs, timed or not, include those on the perfect crystal, but not any shared ones behind its elements' energies and its competing phases."]}}